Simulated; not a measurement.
{"formula": "K3IrF7", "space_group": "Cm", "property": "relaxed structure and formation energy", "method": {"name": "r²SCAN", "program": "Our DFT code, and our DFT code for spin–orbit coupling, in r²SCAN's locally collinear form", "known_error": "On oxides and halides in our tests, it missed measured formation enthalpies by 0.07 eV per atom and volumes by 1% on average. Its competing phases and elements may have used any of our builds. Put on one zero, their energies agreed within 0.13 meV per atom in nine of ten, but about one magnetic run in fifty ended in another state."}, "notes": ["The values with spin–orbit coupling rest on a further run, with no atom moved and the spins started along c. All the others leave it out. In our tests on six compounds, our DFT code and VASP differed by 0.01 eV per atom on average in the coupling's effect on the formation energy.", "The hull is built from a list of measured and predicted phases of these elements, in the same method. Most of those were relaxed by a learned potential and then loosely by DFT, which in a few left the potential's cell as it was.", "In our tests the cohesive energies of 22 transition metals missed by 0.4 eV per atom on average, and a compound carries its elements' errors in proportion.", "A label such as K1 counts that element's sites, in the structure's order.", "The formation energy is relative to bcc K, fcc Ir and F₂ molecules.", "Our list of phases has no other structure of this formula, so none was compared.", "The magnetic orders were compared without spin–orbit coupling, which is strong on Ir, and can change which is lowest.", "r²SCAN can choose the wrong magnetic order, or give one to a crystal that really has none."], "caution": "Some of these results are doubtful; see the notes after them.", "values": {"formation_energy_eV_per_atom": -2.469, "energy_above_hull_meV_per_atom": 49, "cohesive_energy_eV_per_atom": 3.91, "band_gap_eV": 0.65, "gap_is_direct": true, "least_direct_gap_eV": 0.65, "density_g_per_cm3": 3.98, "volume_Å3_per_atom": 16.79, "magnetic_order": "ferromagnetic", "kind_of_order_is_decided_in_this_method": false, "net_moment_μB_per_formula_unit": 1.0, "formation_energy_with_spin_orbit_eV_per_atom": -2.494, "band_gap_with_spin_orbit_eV": 0.8, "dimensions_of_bonding": 3, "is_polar": true, "nearest_neighbours_Å": {"Ir–F": 1.93, "K–F": 2.55}, "neighbours": {"K1": "11 F (9 at 2.55 to 2.95 and 2 at 3.44 Å)", "K2": "7 F (6 at 2.60 to 2.78 and 1 at 3.24 Å) [1 more F at 3.70 Å]", "Ir": "6 F (4 at 1.93, 1 at 1.98 and 1 at 2.00 Å) [IrF₆ octahedron, angles 86 to 94°]", "F1, F2 and F5": "1 Ir at 1.93 to 2.00 Å and 3 K at 2.60 to 2.91 Å", "F3": "5 K (1 at 2.55, 2 at 2.61 and 2 at 2.78 Å)", "F4": "1 Ir at 1.93 Å and 4 K at 2.69 to 3.44 Å"}, "shortest_distances_of_other_pairs_Å": {"K–Ir": 3.48, "K–K": 3.62}, "lowest_mixture_of_other_formulas": [{"formula": "K2IrF6", "space_group": "P-3m1", "share_of_atoms": 0.818, "formation_energy_eV_per_atom": -2.426, "structure_is_from": "the Materials Project"}, {"formula": "KF", "space_group": "Fm-3m", "share_of_atoms": 0.182, "formation_energy_eV_per_atom": -2.929, "structure_is_from": "the Materials Project"}], "energy_above_that_mixture_meV_per_atom": 49}, "structure": {"cell": {"a": 7.219, "b": 7.765, "c": 6.99, "beta": 109.45}, "sites": [["K", "2a", 0, 0, 0], ["K", "4b", 0.0922, 0.2666, 0.5515], ["Ir", "2a", 0.499, 0, 0.0628], ["F", "2a", 0.3845, 0, 0.2873], ["F", "2a", 0.605, 0, 0.8357], ["F", "2a", 0.8997, 0, 0.614], ["F", "4b", 0.1746, 0.3213, 0.2086], ["F", "4b", 0.3197, 0.1741, 0.9111]], "relaxed_in": "r²SCAN", "before_relaxation": {"source": "a calculated one from the Alexandria database", "space_group": "Cm", "cell": {"a": 8.532, "b": 8.291, "c": 6.731, "beta": 118.41}, "sites": [["K", "2a", 0, 0, 0], ["K", "4b", 0.0131, 0.2693, 0.5277], ["Ir", "2a", 0.5011, 0, 0.0217], ["F", "2a", 0.3574, 0, 0.185], ["F", "2a", 0.6478, 0, 0.8634], ["F", "2a", 0.9572, 0, 0.6169], ["F", "4b", 0.1409, 0.3225, 0.2231], ["F", "4b", 0.3578, 0.171, 0.811]]}}, "notes_on_the_results": {"notes": ["DFT reaches this structure both by itself and after a learned potential has taken the relaxation's first steps. No distortion of lower symmetry was looked for, except any that an order of spins or orbitals brings, so the crystal may be unstable against one.", "The lowest orders that were compared lie within 1 meV per magnetic atom of each other, so in this method the crystal would order only below about 10 K, if at all, unless other pairs of spins couple more strongly.", "The crystal's relaxation moved far from the starting structure.", "The magnetic order is undecided, since the lowest states are too close to rank with confidence.", "The band gap is direct, at the zone-boundary point k = (0, 1, 0). Both edges of the gap belong to the minority spin. The conduction bands are as low at Γ, to within 0.01 eV. Here k is in the reciprocal axes of the conventional cell.", "Without a U, the gap in r²SCAN of a compound with moments on an open d shell can be several times too narrow.", "Spin–orbit coupling takes its largest spin moment from 0.51 to 0.09 μB.", "The two runs' gaps are 0.83 eV with the coupling and 0.68 eV without it, and the gap that is given adds that change to the ground state's own.", "With spin–orbit coupling, Ir's spin density can point many ways within each atom, and r²SCAN has no unique form for that. The run with it takes the locally collinear form, which follows the spin's direction at each point. The gap and Ir's spin can depend strongly on that choice, and on the code. The projected form, which is our DFT code's default and takes only the spin along one axis, tends to give narrower gaps, and the multicollinear form wider ones. None is known to be the most accurate. We haven't tested this form's energies or densities of states against another code."]}, "run_times": {"relaxation_and_ground_state": ["The learned potential PET-MAD, first guess at the structure, which DFT may not use (11 atoms): 21 s on 4 vCPUs (AMD EPYC).", "Our DFT code, r²SCAN single point, 12 runs (11 atoms): from 16 s (75 k-points, light settings) to 56 s (96 k-points, spin-polarised, light settings) on 4 vCPUs (Intel Xeon), summing to 7.6 min.", "Our DFT code, r²SCAN single point, 13 runs (spin-polarised): from 6 s (22 atoms, 36 k-points, light settings) to 36 s (11 atoms, 256 k-points) on 16 vCPUs, summing to 4.5 min.", "Our DFT code, r²SCAN relaxation, 5 runs (spin-polarised): from 11 s (11 atoms, 60 k-points, 2 steps) to 59 s (22 atoms, 48 k-points, 12 steps) on 16 vCPUs (Intel Xeon), summing to 2.5 min.", "Our DFT code, r²SCAN single point with band energies, 2 runs (11 atoms, 200 k-points, spin-polarised): 20 s (bands at 15 k-points) and 48 s (bands at 193 k-points) on 16 vCPUs (Intel Xeon).", "Our DFT code, r²SCAN single point with band energies (11 atoms, 75 k-points, bands at 13 k-points, spin-polarised): 65 s on 4 vCPUs (Intel Xeon).", "Our DFT code, r²SCAN+SOC single point with band energies (11 atoms, 75 k-points, bands at 13 k-points, with a search for the band edges over many further k-points): 7.4 min on 4 vCPUs (Intel Xeon).", "Together these used 3.3 vCPU-hours."]}}